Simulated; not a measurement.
{"material": "amorphous Si₉₂Ge₈ oxide", "nominal_atomic_percent": {"Ge": 2.67, "O": 66.67, "Si": 30.67}, "how_its_cells_were_made": "The learned potential PET-MAD-S 1.6 cooled 6 melts of about 100 atoms (starting temperature 4200 to 4500 K) at 93 to 99 K/ps, with its pressure corrected to DFT's, to 45% of their starting temperature, and then to 300 K in a few ps. VASP, in r²SCAN+rVV10 without spin, then relaxed each glass's atoms and volume at 0 K. Springs kept the hot anions from pairing. So fast a quench leaves more disorder than a real glass has, and the composition may really crystallise or unmix.", "cells": 6, "density": {"method": "The volume that VASP's r²SCAN+rVV10 gave after the learned potential's quench.", "known_error": "It was 4% from the measured density (root mean square) in 45 oxide glasses and dense films.", "caution": "Some of these results are doubtful; see the notes after them.", "g_per_cm3": 2.35, "notes_on_the_results": {"caution": ["In cell 4, 12% of the volume lies over 2.2 Å from any atom, where silica's cells have under 10%. Such holes can put the density, the conductivity and the dielectric constants far under a dense film's."]}}, "thermal_conductivity": {"method": "Calculated by the harmonic theory of Allen and Feldman, in r²SCAN+rVV10 without spin, by our plane-wave PAW DFT code. That relaxed each cell's atoms again at its volume, to 0.003 eV/Å, and found its force constants by perturbation theory, at 500 eV and Γ. They were interpolated to 4×4×4 wavevectors, with the long-ranged forces of the Born charges. A mode's diffusivity sums its couplings to the others by the heat flux, and we gave that sum's delta function a Gaussian's standard deviation of 1.4 to 1.5 meV, which is four spacings of the lower half of the modes. The modes have Bose–Einstein statistics, and the structure is frozen at every temperature. Anharmonicity, the long free paths of sound waves, any electrons' heat and a film's interfaces are left out.", "known_error": "It usually reads low, and it failed its check on films. For about 55 bulk oxide glasses at room temperature, it gave a median 0.8 of the measured value, and 0.65 to 1.1 for eight in ten. About a quarter of those were measured as diffusivities, which we multiplied by our own heat capacities. For 19 oxide and nitride films the median was 0.8 too, but that range was 0.5 to 1.6, and it predicted the changes between one laboratory's films no better than assuming none. In–Zn and In–Ga–Zn oxides read 0.45 to 0.75, and no oxide of Hf or Zr could be checked. Other temperatures are nearly unchecked, and the cold values can be much lower still, as Si₃N₄'s was at 100 K.", "numerical_tests": "In tests on three to fourteen oxide cells each, other k-points, a higher cutoff or HSE06 moved the value at 300 K by under 2%. Twice the atoms moved Al₂O₃'s by 2%, and SiO₂'s by −1 ± 8%. VASP's force constants, with our own sum, agreed within 3% in two cells.", "at_300_k_w_per_m_k": 0.882, "its_standard_error_over_the_cells": 0.02, "by_cell_at_300_k_w_per_m_k": {"1": 0.945, "2": 0.82, "3": 0.89, "4": 0.897, "5": 0.866, "6": 0.876}, "thermal_diffusivity_at_300_k_mm2_per_s": 0.536, "by_temperature_w_per_m_k": {"100 K": 0.446, "150 K": 0.617, "200 K": 0.734, "250 K": 0.819, "300 K": 0.882, "400 K": 0.97, "500 K": 1.03, "600 K": 1.06}}, "minimum_thermal_conductivity": {"method": "Cahill and Pohl's formula, for comparison, with the speeds of sound from Voigt's averages of VASP's r²SCAN+rVV10 elastic constants. For those a learned potential proposed how the ions follow a strain.", "known_error": "For about 75 oxides and nitrides, the value at 300 K was a median 1.0 times the measured one, and 0.7 to 1.6 for eight in ten. Such cells' Young's moduli average about a fifth under the measured ones, so the speeds are probably a tenth low.", "longitudinal_and_transverse_speeds_km_per_s": [5.88, 3.56], "at_300_k_w_per_m_k": 1.0, "at_high_temperature_w_per_m_k": 1.2}, "thermodynamics": {"method": "Our harmonic sums over the same r²SCAN+rVV10 modes of our DFT code, at constant volume.", "known_error": "They weren't checked against measurements. They leave out anharmonicity, expansion, the glass transition and the configurational entropy.", "heat_capacity_j_per_g_k": {"100 K": 0.248, "150 K": 0.391, "200 K": 0.512, "250 K": 0.614, "300 K": 0.7, "400 K": 0.832, "500 K": 0.922, "600 K": 0.984}, "vibrational_entropy_at_300_k_j_per_k_and_mole_of_atoms": 14.1, "zero_point_energy_mev_per_atom": 103.0}, "vibrations": {"method": "Our sums over the same harmonic r²SCAN+rVV10 modes and Allen–Feldman diffusivities of our DFT code, with the cells pooled. A participation ratio is 1 where all atoms share a mode's energy equally.", "known_error": "They weren't checked against measurements. In four cells of various glasses, VASP's wavenumbers agreed within about 5 cm⁻¹ (root mean square). So small a cell describes the lowest band poorly, and overstates a localised mode's participation ratio.", "columns": ["per cent of the modes", "their mean diffusivity in mm²/s", "per cent of the conductivity at 300 K", "their mean participation ratio at Γ", "per cent of the infrared intensity at Γ, by the Born charges of every cell"], "by_wavenumber_per_cm": {"0 to 100": [5.8, 0.981, 17.7, 0.48, 0.0], "100 to 200": [11.5, 0.842, 29.0, 0.5, 0.2], "200 to 300": [12.2, 0.611, 20.7, 0.48, 1.1], "300 to 400": [13.2, 0.439, 14.4, 0.48, 4.3], "400 to 500": [11.5, 0.322, 8.1, 0.45, 10.0], "500 to 600": [5.4, 0.259, 2.5, 0.37, 2.6], "600 to 700": [5.3, 0.312, 2.4, 0.34, 2.5], "700 to 800": [6.7, 0.302, 2.4, 0.3, 4.5], "800 to 900": [6.7, 0.153, 1.0, 0.22, 5.6], "900 to 1000": [4.0, 0.067, 0.2, 0.09, 15.8], "1000 to 1100": [8.6, 0.161, 0.7, 0.22, 40.5], "1100 to 1200": [7.0, 0.259, 0.7, 0.23, 10.5], "1200 to 1300": [2.1, 0.245, 0.2, 0.13, 2.3]}}, "dielectric_response": {"method": "Perturbation theory in r²SCAN+rVV10 by our DFT code, on a shifted 2×2×2 mesh, with the ions' part from the harmonic modes at Γ. One soft mode can dominate that part in a cell, so these are medians over every cell.", "known_error": "These weren't themselves checked against measurements. In 356 oxide cells both constants were a median 2% above those of a method in VASP, whose static constant erred by about 25% against measured oxides. That one was 1.6 to 1.8 times too high for five of nine films with much La or Zr, and only 0.4 to 0.6 of the four highest measured constants, those of Nb₂O₅, SrTa₂O₆, LaLuO₃ and a bismuth borate.", "electronic_dielectric_constant": 2.18, "static_dielectric_constant": 3.95, "mean_born_charges_e": {"Ge": 3.21, "O": -1.61, "Si": 3.21}}, "run_times": ["r²SCAN+rVV10 relaxation, perturbation theory with a field and Allen–Feldman sums in our DFT code, 6 runs (99 to 102 atoms): 406 to 954 s each on 16 vCPUs (AMD EPYC)."]}